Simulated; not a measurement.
{"material": "amorphous SiO₂/largely crystalline HfO₂ with an oxide layer of 50% Ca and 50% Sc", "family": "dipole layers between amorphous silica and largely crystalline hafnia", "design": {"dopant": "Sc", "codopant": "Ca", "share": 50}, "added_cations_1e14_per_cm2": {"Ca": 3.63, "Sc": 3.63}, "method": "Learned potentials made this structure. NEP89 quenched the two films, and PET-MAD relaxed them, and then, with every mass set to 25 u, melted the middle of the stack at 5000 K, held it at 3200 K for 4.5 ps, cooled it to 1400 K in 9 ps and then to 100 K, and relaxed it. r²SCAN at 500 eV (PAW, Γ point, dipole correction) then relaxed it for up to 12 steps, towards 0.12 eV/Å. Atoms tagged 0 stayed where the potentials put them, and those tagged 2 moved as one body. The undoped stacks' and crystalline oxides' values were calculated beforehand in the DFT code, with the same PAW files. A threshold shift is the vacuum step of a blank, which is the same stack with a layer of HfO₂, less this stack's.", "check_against_measurements": "This method missed its check: for six elements, differences between mean shifts were 0.32 V off, where 0.25 was allowed and predicting no change gives 0.44. That supports a large change's direction, and not its size. The other quantities are unchecked. No measured shift was compared for Ca. Measured with Sc alone, in other stacks: −0.05 V for a whole film of its oxide, with fixed charge taken out (Adachi et al., ECS Transactions 11(4), 157, 2007).", "limits": "There is no silicon channel, gate metal or fixed charge, and the layer was put at the interface by hand. The potentials have no explicit long-range electrostatics. PET-MAD's energies favour large dipoles more than r²SCAN's do, so it probably exaggerates differences between layers. The slab's free faces can set its gap. The melt's height is fixed by an assumed volume for each oxide, which the added thickness mostly repeats.", "note": "This is one small glass. Its step scatters from glass to glass by 0.6 to 1.2 V, depending on the layer, so only the mean of many is a prediction. A state's shares are as the DFT code divides it among the atoms, and another division would give other shares.", "zero_of_the_shifts": "The blank only adds HfO₂ to HfO₂, which should shift nothing, yet its vacuum step lies 0.26 ± 0.05 V from that of the stack with no layer, for an unknown cause. So the zero of these shifts is unsure by about that much, and those from the blank were mostly more negative than the measured ones.", "threshold_shift_of_all_cells_V": {"mean": -0.496, "standard_error": 0.076, "cells": 128, "mean_from_the_stack_with_no_layer": -0.231}, "r2SCAN": {"vacuum_step_hafnia_less_silica_eV": -0.82, "slab_gap_eV": 4.286, "highest_filled_state_shares": {"O": 0.94, "Si": 0.0, "Hf": 0.03, "Ca": 0.0, "Sc": 0.03}, "lowest_empty_state_shares": {"O": 0.39, "Si": 0.0, "Hf": 0.6, "Ca": 0.0, "Sc": 0.0}, "threshold_shift_V": -1.179, "largest_force_left_eV_per_angstrom": 0.111, "dopants": {"Ca": {"effective_coordination_number": 4.43, "oxygen_bond_angstrom": 2.316, "share_of_its_oxygens_on_Si": 0.61, "share_of_its_oxygens_on_Hf": 0.44}, "Sc": {"effective_coordination_number": 3.77, "oxygen_bond_angstrom": 2.008, "share_of_its_oxygens_on_Si": 0.54, "share_of_its_oxygens_on_Hf": 0.31}}, "Si_O_Si_bridges": 42, "oxygens_on_one_Si": 12, "O_O_bonds": 0}, "HSE06_on_that_structure": {"vacuum_step_hafnia_less_silica_eV": -0.914, "slab_gap_eV": 5.269}, "structure_from_the_learned_potentials": {"cell_angstrom": [10.5, 10.5, 29.0], "elements": "O O O O Si O O Si O O O Si O O Si O O Si O O O O O O O O O O Si O Si O Si O O Si O Si O O O O Si O Si O O Si O O Si Si Si O O Si O O O O O Si Si O Si Si O Si Si Si O O O O O O O O O O O Hf Hf O Hf Hf O O O O O O O O O O O O O Hf O Hf O Hf O O O Hf O O O O Hf O O O O O Hf O Hf O Hf Hf Hf Hf Hf Hf Hf Hf O O O Hf Hf O O Hf O O O Hf O Hf O O O Ca O Sc Sc O O Sc O Ca O Ca Ca O O Sc", "tags": "101111010100111100110011010010011000100010010101010101110000000101001001112111112221212111222121222222121211122211112212112111112122122222221112111111111111111111", "positions_angstrom": [[1.308, 2.182, 9.749], [8.316, 8.392, 5.595], [5.334, 2.145, 12.833], [10.467, 2.036, 11.894], [1.128, 1.392, 12.913], [8.639, 5.111, 13.043], [6.318, 6.711, 5.417], [4.264, 1.026, 12.328], [1.421, 1.264, 5.67], [6.654, 0.966, 10.185], [6.534, 1.057, 6.096], [5.37, 5.598, 6.108], [4.87, 9.351, 10.27], [4.345, 5.18, 9.865], [8.674, 8.802, 11.573], [1.239, 4.31, 11.166], [9.181, 1.003, 5.737], [1.27, 0.757, 8.968], [8.132, 10.026, 12.423], [0.946, 10.088, 16.182], [0.269, 9.429, 5.871], [5.67, 9.144, 5.903], [7.871, 7.5, 12.199], [3.321, 7.473, 9.207], [2.613, 5.385, 7.712], [6.639, 5.313, 11.282], [7.86, 4.992, 8.273], [8.038, 2.604, 7.453], [5.059, 5.648, 11.356], [3.978, 0.631, 5.871], [2.709, 4.539, 6.327], [9.021, 5.972, 10.405], [3.832, 8.196, 10.577], [3.137, 3.019, 6.624], [5.168, 0.045, 8.169], [8.206, 8.943, 8.496], [1.104, 10.051, 9.99], [0.126, 0.5, 6.254], [1.202, 4.577, 5.735], [2.591, 0.856, 8.041], [4.654, 10.097, 12.911], [9.595, 8.329, 7.917], [6.825, 8.054, 6.178], [4.261, 4.896, 12.516], [2.78, 1.459, 6.54], [4.136, 1.195, 10.646], [8.992, 4.563, 5.933], [8.091, 5.903, 11.773], [10.44, 6.802, 5.943], [4.824, 7.241, 11.428], [10.389, 5.257, 6.416], [1.116, 9.294, 11.43], [3.793, 6.082, 8.552], [10.263, 8.429, 11.589], [9.449, 3.505, 9.916], [7.148, 10.365, 15.934], [3.939, 5.173, 5.44], [8.042, 10.459, 7.93], [7.034, 8.044, 7.807], [0.086, 0.824, 7.866], [4.993, 6.322, 7.509], [9.786, 8.22, 6.302], [7.77, 4.099, 6.923], [8.168, 8.909, 10.058], [9.235, 4.966, 9.142], [5.287, 0.33, 9.758], [6.305, 4.276, 6.265], [5.329, 0.082, 6.546], [0.334, 3.126, 10.696], [7.97, 1.132, 6.818], [10.423, 5.112, 8.05], [2.499, 8.482, 11.448], [4.566, 7.016, 19.919], [9.936, 1.656, 18.093], [5.762, 7.022, 23.529], [8.738, 0.334, 16.252], [7.427, 2.056, 18.467], [9.984, 3.494, 19.891], [4.492, 0.027, 19.92], [0.689, 1.906, 14.337], [8.525, 1.77, 21.767], [1.805, 8.767, 23.156], [4.391, 0.018, 22.056], [6.235, 1.068, 15.452], [9.639, 3.52, 22.056], [5.807, 5.424, 19.454], [5.803, 5.265, 21.573], [7.003, 10.408, 19.821], [5.028, 3.55, 19.935], [7.523, 4.928, 18.522], [8.204, 7.016, 23.582], [2.952, 0.018, 23.58], [3.276, 5.269, 21.768], [3.332, 6.71, 15.719], [0.512, 7.02, 23.528], [1.78, 2.076, 17.256], [5.762, 3.518, 23.531], [0.555, 8.766, 21.57], [2.953, 3.518, 23.583], [1.804, 5.268, 23.155], [8.204, 0.017, 23.58], [7.057, 8.767, 23.157], [4.267, 8.637, 17.826], [1.805, 1.766, 23.156], [10.031, 5.226, 18.005], [0.553, 5.269, 21.569], [9.801, 10.494, 19.999], [0.547, 8.798, 19.469], [9.892, 6.963, 19.935], [3.276, 1.769, 21.767], [8.527, 8.767, 21.766], [8.524, 5.269, 21.766], [8.675, 6.765, 18.176], [7.331, 9.157, 14.901], [2.082, 3.42, 19.545], [2.122, 5.137, 17.741], [8.204, 3.52, 23.583], [5.803, 1.76, 21.574], [3.292, 3.486, 17.493], [0.552, 1.759, 21.572], [0.206, 1.344, 16.154], [6.961, 7.308, 19.077], [7.056, 1.766, 23.158], [5.63, 8.866, 19.306], [3.382, 6.811, 17.625], [0.933, 5.232, 19.389], [0.932, 1.799, 19.492], [8.852, 3.494, 18.061], [4.39, 3.519, 22.06], [5.687, 1.645, 19.447], [2.953, 7.018, 23.581], [5.804, 8.766, 21.573], [1.72, 10.436, 19.188], [9.641, 0.019, 22.054], [7.056, 5.268, 23.158], [3.276, 8.768, 21.766], [0.512, 3.52, 23.525], [4.391, 7.02, 22.057], [5.763, 0.019, 23.529], [0.512, 0.018, 23.528], [1.771, 7.295, 18.94], [8.428, 0.16, 18.479], [4.685, 5.235, 17.818], [9.641, 7.019, 22.054], [4.473, 1.869, 17.865], [6.33, 4.422, 14.923], [5.67, 7.06, 14.009], [9.64, 8.691, 15.629], [3.798, 3.606, 15.572], [4.544, 5.632, 14.572], [6.189, 8.71, 13.309], [2.729, 1.718, 12.63], [9.043, 3.445, 16.09], [8.218, 4.988, 15.027], [8.643, 6.657, 16.163], [7.714, 1.654, 11.845], [9.502, 8.737, 18.029], [3.2, 3.439, 11.01], [3.095, 0.03, 17.422], [6.77, 9.811, 17.44], [1.046, 10.288, 12.702], [5.402, 2.703, 14.81]]}, "structure_after_r2SCAN": {"cell_angstrom": [10.5, 10.5, 29.0], "elements": "O O O O Si O O Si O O O Si O O Si O O Si O O O O O O O O O O Si O Si O Si O O Si O Si O O O O Si O Si O O Si O O Si Si Si O O Si O O O O O Si Si O Si Si O Si Si Si O O O O O O O O O O O Hf Hf O Hf Hf O O O O O O O O O O O O O Hf O Hf O Hf O O O Hf O O O O Hf O O O O O Hf O Hf O Hf Hf Hf Hf Hf Hf Hf Hf O O O Hf Hf O O Hf O O O Hf O Hf O O O Ca O Sc Sc O O Sc O Ca O Ca Ca O O Sc", "tags": "101111010100111100110011010010011000100010010101010101110000000101001001112111112221212111222121222222121211122211112212112111112122122222221112111111111111111111", "positions_angstrom": [[1.308, 2.189, 9.732], [8.316, 8.392, 5.595], [5.305, 2.027, 12.828], [10.443, 1.987, 11.843], [1.091, 1.356, 12.878], [8.572, 4.991, 12.968], [6.318, 6.711, 5.417], [4.214, 0.937, 12.31], [1.421, 1.264, 5.67], [6.642, 0.927, 10.217], [6.534, 1.057, 6.096], [5.37, 5.598, 6.108], [4.904, 9.29, 10.249], [4.317, 5.169, 9.852], [8.664, 8.772, 11.572], [1.232, 4.277, 11.19], [9.181, 1.003, 5.737], [1.27, 0.757, 8.968], [8.194, 10.007, 12.436], [0.713, 9.999, 15.981], [0.269, 9.429, 5.871], [5.67, 9.144, 5.903], [7.859, 7.459, 12.194], [3.314, 7.476, 9.188], [2.613, 5.385, 7.712], [6.609, 5.312, 11.22], [7.86, 4.992, 8.273], [8.038, 2.604, 7.453], [5.028, 5.606, 11.348], [3.978, 0.631, 5.871], [2.709, 4.539, 6.327], [9.018, 5.973, 10.398], [3.818, 8.18, 10.567], [3.137, 3.019, 6.624], [5.168, 0.045, 8.169], [8.206, 8.943, 8.496], [1.099, 10.044, 9.98], [0.126, 0.5, 6.254], [1.202, 4.577, 5.735], [2.591, 0.856, 8.041], [4.548, 9.985, 12.864], [9.595, 8.329, 7.917], [6.825, 8.054, 6.178], [4.241, 4.791, 12.464], [2.78, 1.459, 6.54], [4.105, 1.121, 10.627], [8.992, 4.563, 5.933], [8.059, 5.865, 11.738], [10.44, 6.802, 5.943], [4.773, 7.202, 11.441], [10.389, 5.257, 6.416], [1.092, 9.263, 11.408], [3.793, 6.082, 8.552], [10.25, 8.38, 11.544], [9.449, 3.508, 9.901], [6.949, 10.15, 15.842], [3.939, 5.173, 5.44], [8.042, 10.459, 7.93], [7.034, 8.044, 7.807], [0.086, 0.824, 7.866], [4.993, 6.322, 7.509], [9.786, 8.22, 6.302], [7.77, 4.099, 6.923], [8.139, 8.884, 10.059], [9.235, 4.966, 9.142], [5.287, 0.289, 9.762], [6.305, 4.276, 6.265], [5.329, 0.082, 6.546], [0.319, 3.113, 10.69], [7.97, 1.132, 6.818], [10.423, 5.112, 8.05], [2.478, 8.454, 11.424], [4.385, 6.828, 19.753], [9.757, 1.471, 17.983], [5.597, 6.835, 23.388], [8.513, 0.186, 16.141], [7.244, 1.875, 18.337], [9.808, 3.309, 19.757], [4.325, -0.154, 19.793], [0.639, 1.902, 14.281], [8.359, 1.583, 21.625], [1.639, 8.58, 23.014], [4.226, -0.168, 21.915], [5.968, 0.807, 15.392], [9.473, 3.333, 21.914], [5.65, 5.25, 19.314], [5.637, 5.078, 21.432], [6.834, 10.233, 19.694], [4.828, 3.367, 19.77], [7.355, 4.749, 18.362], [8.039, 6.829, 23.44], [2.787, -0.169, 23.438], [3.11, 5.082, 21.626], [3.239, 6.569, 15.642], [0.346, 6.833, 23.386], [1.589, 1.938, 17.134], [5.597, 3.331, 23.389], [0.389, 8.579, 21.429], [2.787, 3.331, 23.442], [1.638, 5.081, 23.014], [8.038, -0.17, 23.438], [6.891, 8.58, 23.015], [4.064, 8.502, 17.706], [1.639, 1.579, 23.014], [9.861, 5.04, 17.866], [0.387, 5.082, 21.428], [9.641, 10.311, 19.861], [0.378, 8.629, 19.333], [9.716, 6.777, 19.791], [3.11, 1.582, 21.625], [8.361, 8.58, 21.625], [8.358, 5.082, 21.624], [8.506, 6.588, 18.052], [7.172, 8.969, 14.79], [1.907, 3.246, 19.416], [1.964, 4.981, 17.622], [8.038, 3.333, 23.442], [5.637, 1.573, 21.432], [3.129, 3.323, 17.427], [0.387, 1.572, 21.43], [-0.01, 1.268, 16.027], [6.782, 7.115, 18.943], [6.89, 1.579, 23.016], [5.459, 8.696, 19.158], [3.235, 6.644, 17.557], [0.754, 5.068, 19.254], [0.774, 1.61, 19.354], [8.682, 3.304, 17.963], [4.224, 3.332, 21.918], [5.5, 1.462, 19.305], [2.787, 6.831, 23.439], [5.638, 8.579, 21.432], [1.546, 10.248, 18.996], [9.476, -0.168, 21.913], [6.89, 5.081, 23.016], [3.11, 8.581, 21.625], [0.347, 3.333, 23.384], [4.225, 6.833, 21.915], [5.597, -0.168, 23.388], [0.346, -0.169, 23.386], [1.597, 7.114, 18.836], [8.257, -0.022, 18.362], [4.538, 5.06, 17.679], [9.475, 6.832, 21.913], [4.293, 1.671, 17.71], [6.266, 4.226, 14.895], [5.604, 6.847, 13.927], [9.454, 8.565, 15.488], [3.672, 3.474, 15.499], [4.452, 5.455, 14.561], [6.038, 8.502, 13.215], [2.696, 1.661, 12.6], [8.957, 3.206, 15.981], [8.144, 4.817, 14.954], [8.504, 6.494, 16.036], [7.636, 1.604, 11.93], [9.345, 8.563, 17.89], [3.184, 3.384, 10.969], [2.889, -0.14, 17.168], [6.604, 9.564, 17.34], [1.01, 10.251, 12.678], [5.281, 2.54, 14.832]]}, "run_times": ["melt and quench of 2 cells with the learned potential PET-MAD, 64 runs (162 atoms): 2,606 to 8,072 s each on 4 vCPUs (AMD EPYC, Intel Xeon).", "r²SCAN relaxation, 128 runs (162 atoms): 84 to 991 s each on 16 vCPUs (AMD EPYC, Intel Xeon).", "HSE06 single point, 4 runs (162 atoms): 425 to 813 s each on 16 vCPUs (AMD EPYC, Intel Xeon)."]}